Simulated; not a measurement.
{"formula": "HoNiSi2", "space_group": "Cmcm", "property": "surface energy and work function", "of": {"face": "(0 0 1)", "termination": "HoNiSi2, with HoNiSi2 at 1.97 Å beneath it as cut"}, "method": {"name": "r²SCAN on a slab", "program": "our DFT code", "known_error": "In our r²SCAN tests, work functions were 0.2 eV too low on average and up to 0.7 (37 faces of 16 crystals), and five elements' mean surface energies within 21% of measurement; compounds' are untested."}, "notes": ["The slab has no spin, so any moment that Ni would take up at the face is left out.", "The surface stress is rough: in our test on one face of a metal, it went from 0.8 to 1.9 N/m with the mesh and the thickness.", "The cut breaks 18.6 Ho–Si (2.99 to 3.07 Å), 12.4 Ho–Ni (3.02 Å), 6.2 Ni–Si (2.30 Å) and 3.1 Si–Si (2.37 Å) bonds per nm², for the two new faces together.", "The slab is bare and stoichiometric. A learned potential (PET-OMat) chose its cut and starting positions, from which r²SCAN relaxed it. A reconstruction may have been missed, and no other thickness was tried.", "The remaining notes are on the crystal's structure and ground state.", "Ho is calculated as trivalent, with its 4f electrons held in the core, so their moment and levels are left out. Its PAW file is pslibrary's, regenerated with an added f projector that was set by agreement with VASP."], "structure": {"cell": {"a": 3.949, "b": 16.345, "c": 3.938}, "sites": [["Ho", "4c", 0, 0.1062, 0.25], ["Ni", "4c", 0, 0.3228, 0.25], ["Si", "4c", 0, 0.4599, 0.25], ["Si", "4c", 0, 0.7497, 0.25]], "relaxed_in": "r²SCAN", "starting_structure": "a calculated one from the Materials Project", "slab": {"atoms": 24, "thickness_A": 11.8, "surface_cell": {"a": 3.95, "b": 8.41, "gamma": 76.4}}}, "values": {"surface_energy_J_per_m2": 1.51, "work_function_eV": 4.18, "tensile_surface_stress_averaged_over_directions_N_per_m": 2.5, "outer_atoms_move_out_from_slab_middle_A": {"Ho": -0.05, "Ni": -0.01, "Si": 0.05}}, "ground_state": {"method": "r²SCAN", "program": "our DFT code", "energy_above_hull_meV_per_atom": 0, "magnetic_order_without_4f_moments": "none"}, "run_times": {"this_property": ["The learned potential PET-OMat, first guess at the structure, which DFT may not use (8 atoms): 8 s on 4 vCPUs (AMD EPYC).", "The learned potential PET-OMat, screening and relaxations of candidate slabs, 3 runs (at most 112 atoms): from 23 s (1 face) to 2.5 min (14 faces) on 16 vCPUs, summing to 3.4 min.", "Our DFT code, r²SCAN relaxation in a fixed cell, 2 runs (cell with vacuum, 5 steps): 44 s (48 atoms, 30 k-points) and 63 s (40 atoms, 28 k-points) on 16 vCPUs.", "Our DFT code, r²SCAN relaxation in a fixed cell (24 atoms, 50 k-points, cell with vacuum, 5 steps): 66 s on 4 vCPUs (Intel Xeon 6975P-C).", "Our DFT code, r²SCAN single point, 2 runs (cell with vacuum): 81 s (40 atoms, 60 k-points) and 3.1 min (48 atoms, 56 k-points) on 16 vCPUs.", "Our DFT code, r²SCAN single point, 4 runs: from 54 s (8 atoms, 1,848 k-points) to 3.9 min (24 atoms, 98 k-points, cell with vacuum) on 4 vCPUs (Intel Xeon), summing to 8.8 min.", "Together these used 3.2 vCPU-hours.", "These runs were for 3 cuts of its faces together."]}}